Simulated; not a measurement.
{"material": "amorphous Si₅₃Al₄₇ oxynitride with 22% N", "nominal_atomic_percent": {"Al": 18.15, "N": 13.51, "O": 47.89, "Si": 20.46}, "how_its_cells_were_made": "The learned potential PET-MAD-S 1.6 cooled 6 melts of about 101 atoms (starting temperature 3700 to 4200 K) at 82 to 92 K/ps, with its pressure corrected to DFT's, to 45% of their starting temperature, and then to 300 K in a few ps. VASP, in r²SCAN+rVV10 without spin, then relaxed each glass's atoms and volume at 0 K. Springs kept the hot anions from pairing. So fast a quench leaves more disorder than a real glass has, and the composition may really crystallise or unmix.", "cell": "Number 6 of 6. One cell's values scatter about the glass's.", "atoms_in_the_cell": {"Al": 18, "N": 14, "O": 48, "Si": 21}, "structure": {"method": "A learned potential's quench, last relaxed in r²SCAN+rVV10 by our DFT code.", "cubic_cell_side_angstrom": 10.552, "positions_angstrom": {"Al": [[5.53, 4.43, 8.86], [0.44, 4.63, 0.9], [0.21, 9.78, 1.83], [8.2, 0.39, 1.22], [8.01, 3.93, 10.41], [4.74, 4.5, 3.58], [3.73, 9.3, 7.19], [6.76, 7.0, 0.04], [4.14, 4.42, 6.54], [9.43, 5.74, 9.21], [4.22, 1.59, 8.37], [10.45, 9.71, 5.08], [1.29, 7.63, 2.53], [8.04, 8.21, 2.64], [3.06, 8.08, 0.01], [1.35, 4.21, 6.46], [5.85, 9.82, 9.53], [5.91, 2.4, 5.12]], "N": [[1.3, 8.61, 0.83], [0.56, 1.48, 8.66], [5.86, 0.85, 8.54], [9.94, 9.29, 9.05], [2.36, 6.93, 3.76], [4.24, 3.2, 5.12], [2.08, 2.43, 6.5], [4.56, 5.86, 5.01], [8.88, 6.86, 7.85], [8.02, 1.32, 2.76], [3.12, 7.84, 6.36], [2.13, 7.88, 8.9], [9.79, 4.02, 10.08], [4.57, 9.05, 0.15]], "O": [[0.56, 0.85, 1.89], [0.81, 5.87, 2.19], [0.51, 3.42, 2.1], [7.43, 9.3, 3.81], [6.64, 10.4, 0.59], [9.03, 9.36, 1.64], [7.26, 3.27, 1.19], [7.97, 5.74, 10.33], [5.66, 5.31, 7.26], [9.17, 0.33, 4.96], [6.56, 7.99, 1.59], [1.73, 2.0, 3.97], [4.2, 3.94, 0.14], [3.33, 1.6, 9.81], [4.43, 3.33, 8.0], [3.07, 0.32, 7.65], [9.2, 0.99, 10.53], [4.44, 8.55, 4.13], [1.37, 4.61, 4.78], [3.24, 6.47, 0.72], [5.21, 8.75, 8.14], [7.72, 9.38, 7.35], [7.09, 5.28, 4.95], [0.04, 6.66, 10.1], [5.12, 10.3, 2.69], [6.2, 3.23, 3.57], [5.4, 5.39, 2.13], [1.67, 3.66, 10.19], [8.55, 1.22, 8.12], [8.57, 6.65, 3.1], [3.12, 4.5, 2.8], [5.18, 9.79, 6.05], [7.32, 8.34, 9.57], [6.31, 0.73, 4.67], [6.53, 7.55, 6.07], [8.65, 4.01, 3.37], [9.73, 8.27, 5.69], [7.02, 3.38, 9.01], [2.73, 5.28, 7.26], [0.75, 6.53, 6.9], [5.46, 5.86, 10.05], [0.24, 4.11, 7.8], [0.5, 9.04, 3.42], [9.52, 5.65, 5.37], [6.85, 2.55, 6.56], [0.93, 10.41, 6.32], [3.67, 0.6, 4.75], [2.79, 2.2, 1.64]], "Si": [[9.71, 0.54, 9.08], [0.64, 8.16, 9.8], [4.91, 10.14, 4.34], [7.07, 1.9, 8.02], [2.94, 2.06, 5.03], [9.8, 6.88, 6.4], [1.9, 5.32, 3.45], [3.61, 7.32, 4.79], [0.4, 3.17, 9.11], [3.03, 2.8, 0.2], [1.35, 2.11, 2.42], [1.53, 1.02, 7.25], [2.22, 6.92, 7.44], [4.44, 5.43, 0.85], [5.57, 9.42, 1.43], [7.59, 2.95, 2.71], [8.5, 5.43, 4.14], [6.02, 6.06, 5.84], [7.84, 0.29, 4.08], [6.26, 8.89, 6.87], [8.54, 8.43, 8.43]]}}, "density": {"method": "The volume that VASP's r²SCAN+rVV10 gave after the learned potential's quench.", "known_error": "It was 4% from the measured density (root mean square) in 45 oxide glasses and dense films.", "g_per_cm3": 2.88}, "thermal_conductivity": {"method": "Calculated by the harmonic theory of Allen and Feldman, in r²SCAN+rVV10 without spin, by our plane-wave PAW DFT code. That relaxed the cell's atoms again at its volume, to 0.003 eV/Å, and found its force constants by perturbation theory, at 500 eV and Γ. They were interpolated to 4×4×4 wavevectors, with the long-ranged forces of the Born charges. A mode's diffusivity sums its couplings to the others by the heat flux, and we gave that sum's delta function a Gaussian's standard deviation of 1.6 meV, which is four spacings of the lower half of the modes. The modes have Bose–Einstein statistics, and the structure is frozen at every temperature. Anharmonicity, the long free paths of sound waves, any electrons' heat and a film's interfaces are left out.", "known_error": "It usually reads low, and it failed its check on films. For about 55 bulk oxide glasses at room temperature, it gave a median 0.8 of the measured value, and 0.65 to 1.1 for eight in ten. About a quarter of those were measured as diffusivities, which we multiplied by our own heat capacities. For 19 oxide and nitride films the median was 0.8 too, but that range was 0.5 to 1.6, and it predicted the changes between one laboratory's films no better than assuming none. In–Zn and In–Ga–Zn oxides read 0.45 to 0.75, and no oxide of Hf or Zr could be checked. Other temperatures are nearly unchecked, and the cold values can be much lower still, as Si₃N₄'s was at 100 K.", "at_300_k_w_per_m_k": 1.26, "along_x_y_and_z_at_300_k_w_per_m_k": [1.17, 1.34, 1.27], "by_temperature_w_per_m_k": {"100 K": 0.516, "150 K": 0.789, "200 K": 0.994, "250 K": 1.14, "300 K": 1.26, "400 K": 1.41, "500 K": 1.5, "600 K": 1.56}}, "dielectric_response": {"method": "Perturbation theory in r²SCAN+rVV10 by our DFT code, on a shifted 2×2×2 mesh, with the ions' part from the harmonic modes at Γ. One soft mode can dominate that part in a cell.", "known_error": "These weren't themselves checked against measurements. In 356 oxide cells both constants were a median 2% above those of a method in VASP, whose static constant erred by about 25% against measured oxides. That one was 1.6 to 1.8 times too high for five of nine films with much La or Zr, and only 0.4 to 0.6 of the four highest measured constants, those of Nb₂O₅, SrTa₂O₆, LaLuO₃ and a bismuth borate.", "electronic_dielectric_constant": 2.9, "static_dielectric_constant": 7.89, "mean_born_charges_e": {"Al": 2.77, "N": -2.16, "O": -1.83, "Si": 3.23}}, "run_times": ["r²SCAN+rVV10 relaxation, perturbation theory with a field and Allen–Feldman sums in our DFT code (101 atoms): 409 s on 16 vCPUs (AMD EPYC)."]}